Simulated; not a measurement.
{"series": "Permittivity and gap: perovskite SrMO₃ with 1 Na for Sr and 1 F for O in 8 formula units, in the lowest arrangement found, stress-free", "what_changes": "M", "about": "These values are gathered from the members' own records, and the series may have further members that aren't given here. A pair of members is compared in the methods that have both. The methods disagree on it if two put it in opposite orders, each by more than any stated margin, and it's otherwise too close to tell if one is within that margin. Signs are counted likewise. A percentage is null where the mean size is within the margin. Agreement between methods doesn't show that they're right.", "quantities": [{"quantity": "1000 over the mean static permittivity", "methods_and_checks": [{"for": ["Hf", "Zr"], "about": "DFT in VASP at 0 K, in small ordered cells, from structures that the learned potential PET-MAD proposed. Each functional has its own relaxations. A ferroelectric cell's permittivity is that of one frozen domain. So a dopant or strain that makes it more polar can lower it here, and yet raise it at room temperature, by bringing the Curie point nearer. No such permittivity has a check against measurements. Of the checks against measurements that bear on such cells, r²SCAN+rVV10 passed 2 and missed 1, as the members' records say. It missed the check of changes with doping and alloying. A doped cell is one arrangement in one shape of cell, either of which can decide the sign of a change."}, {"for": ["Ti"], "about": "DFT in VASP at 0 K, in small ordered cells, from structures that the learned potential PET-MAD proposed. Each functional has its own relaxations. A ferroelectric cell's permittivity is that of one frozen domain. So a dopant or strain that makes it more polar can lower it here, and yet raise it at room temperature, by bringing the Curie point nearer. No such permittivity has a check against measurements. Of the checks against measurements that bear on such cells, r²SCAN+rVV10 passed 2 and missed 3, as the members' records say. It missed the check of changes with doping and alloying. A doped cell is one arrangement in one shape of cell, either of which can decide the sign of a change. Undoped SrTiO₃ is slightly ferroelectric here in r²SCAN+rVV10 and PBEsol, but not in the LDA, so a change that undoes this can raise its permittivity. The real crystal isn't polar even when cold, because of its ions' quantum motion, which is left out here."}], "members": [{"member": "Hf", "note": "By formal charges, its ions' shifts give a polarisation in µC/cm² of 1.9 in r²SCAN+rVV10, 2.4 in PBEsol and 2.6 in the LDA.", "r²SCAN+rVV10": 38.0, "PBEsol": 35.0, "LDA": 37.6}, {"member": "Ti", "note": "By formal charges, its ions' shifts give a polarisation in µC/cm² of 12.9 in r²SCAN+rVV10, 14.4 in PBEsol and 9.6 in the LDA. Its own record lists a doubt.", "r²SCAN+rVV10": 6.5, "PBEsol": 7.2, "LDA": 3.0}, {"member": "Zr", "note": "By formal charges, its ions' shifts give a polarisation in µC/cm² of 2.8 in r²SCAN+rVV10, 3.2 in PBEsol and 3.4 in the LDA. Its own record lists a doubt.", "r²SCAN+rVV10": 30.6, "PBEsol": 28.2, "LDA": 32.1}], "agreement": {"margin": 0.5, "all methods": {"on_each_member's_sign": {"agree": 3, "disagree": 0}, "on_each_pair's_order": {"agree": 3, "disagree": 0}}, "PBEsol against r²SCAN+rVV10": {"on_each_member's_sign": {"agree": 3, "disagree": 0}, "on_each_pair's_order": {"agree": 3, "disagree": 0}, "mean_difference": -1.57, "mean_absolute_difference_as_percent_of_the_mean_size": 8.1, "mean_absolute_difference_in_changes_between_members_as_percent_of_their_mean_size": 11.7}, "LDA against r²SCAN+rVV10": {"on_each_member's_sign": {"agree": 3, "disagree": 0}, "on_each_pair's_order": {"agree": 3, "disagree": 0}, "mean_difference": -0.8, "mean_absolute_difference_as_percent_of_the_mean_size": 7.2, "mean_absolute_difference_in_changes_between_members_as_percent_of_their_mean_size": 15.9}}}, {"quantity": "the permittivity between fields of ±1 MV/cm along the most polarisable axis", "methods_and_checks": [{"for": ["Hf", "Zr"], "about": "DFT in VASP at 0 K, in small ordered cells, from structures that the learned potential PET-MAD proposed. Each functional has its own relaxations. For such cells it has no check against measurements. A doped cell is one arrangement in one shape of cell, either of which can decide the sign of a change."}, {"for": ["Ti"], "about": "DFT in VASP at 0 K, in small ordered cells, from structures that the learned potential PET-MAD proposed. Each functional has its own relaxations. Of the checks against measurements that bear on such cells, r²SCAN+rVV10 passed none and missed 1, as the members' records say. A doped cell is one arrangement in one shape of cell, either of which can decide the sign of a change."}], "members": [{"member": "Hf", "r²SCAN+rVV10": 27.4, "PBEsol": 29.5, "LDA": 28.0}, {"member": "Ti", "note": "The field switches it in every functional. Its own record lists a doubt.", "r²SCAN+rVV10": 189.0, "PBEsol": 200.0, "LDA": 168.0}, {"member": "Zr", "note": "Its own record lists a doubt.", "r²SCAN+rVV10": 35.1, "PBEsol": 36.9, "LDA": 32.9}], "agreement": {"margin": 5.0, "all methods": {"on_each_member's_sign": {"agree": 3, "disagree": 0}, "on_each_pair's_order": {"agree": 2, "disagree": 0, "too_close_to_tell": 1}}, "PBEsol against r²SCAN+rVV10": {"on_each_member's_sign": {"agree": 3, "disagree": 0}, "on_each_pair's_order": {"agree": 3, "disagree": 0}, "mean_difference": 4.97, "mean_absolute_difference_as_percent_of_the_mean_size": 5.9, "mean_absolute_difference_in_changes_between_members_as_percent_of_their_mean_size": 5.7}, "LDA against r²SCAN+rVV10": {"on_each_member's_sign": {"agree": 3, "disagree": 0}, "on_each_pair's_order": {"agree": 2, "disagree": 0, "too_close_to_tell": 1}, "mean_difference": -7.53, "mean_absolute_difference_as_percent_of_the_mean_size": 9.5, "mean_absolute_difference_in_changes_between_members_as_percent_of_their_mean_size": 13.4}}}, {"quantity": "the gap, in eV", "methods_and_checks": ["DFT in VASP at 0 K, in small ordered cells, from structures that the learned potential PET-MAD proposed. Each functional has its own relaxations, but for the hybrids and any G₀W₀, which are on the r²SCAN+rVV10 structures. Of the checks against measurements that bear on such cells, HSE06 passed 1 and missed none, as the members' records say. A doped cell is one arrangement in one shape of cell, either of which can decide the sign of a change."], "members": [{"member": "Hf", "r²SCAN+rVV10": 4.77, "PBEsol": 4.22, "LDA": 4.19, "HSE06": 5.87, "dielectric-dependent hybrid": 6.46}, {"member": "Ti", "note": "Its own record lists a doubt.", "r²SCAN+rVV10": 2.45, "PBEsol": 2.09, "LDA": 2.0, "HSE06": 3.58, "dielectric-dependent hybrid": 3.59}, {"member": "Zr", "note": "Its own record lists a doubt.", "r²SCAN+rVV10": 4.29, "PBEsol": 3.76, "LDA": 3.8, "HSE06": 5.37, "dielectric-dependent hybrid": 5.84}], "agreement": {"margin": 0.02, "all methods": {"on_each_member's_sign": {"agree": 3, "disagree": 0}, "on_each_pair's_order": {"agree": 3, "disagree": 0}}, "PBEsol against r²SCAN+rVV10": {"on_each_member's_sign": {"agree": 3, "disagree": 0}, "on_each_pair's_order": {"agree": 3, "disagree": 0}, "mean_difference": -0.48, "mean_absolute_difference_as_percent_of_the_mean_size": 12.5, "mean_absolute_difference_in_changes_between_members_as_percent_of_their_mean_size": 8.2}, "LDA against r²SCAN+rVV10": {"on_each_member's_sign": {"agree": 3, "disagree": 0}, "on_each_pair's_order": {"agree": 3, "disagree": 0}, "mean_difference": -0.507, "mean_absolute_difference_as_percent_of_the_mean_size": 13.2, "mean_absolute_difference_in_changes_between_members_as_percent_of_their_mean_size": 5.6}, "HSE06 against r²SCAN+rVV10": {"on_each_member's_sign": {"agree": 3, "disagree": 0}, "on_each_pair's_order": {"agree": 3, "disagree": 0}, "mean_difference": 1.1, "mean_absolute_difference_as_percent_of_the_mean_size": 28.8, "mean_absolute_difference_in_changes_between_members_as_percent_of_their_mean_size": 2.2}, "dielectric-dependent hybrid against r²SCAN+rVV10": {"on_each_member's_sign": {"agree": 3, "disagree": 0}, "on_each_pair's_order": {"agree": 3, "disagree": 0}, "mean_difference": 1.46, "mean_absolute_difference_as_percent_of_the_mean_size": 38.1, "mean_absolute_difference_in_changes_between_members_as_percent_of_their_mean_size": 23.7}}}]}